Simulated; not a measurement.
{"material": "amorphous Ge₄₅Te₅₀Se₅", "nominal_atomic_percent": {"Ge": 45.0, "Se": 5.0, "Te": 50.0}, "how_its_cells_were_made": "A learned potential (a NEP) cooled 6 melts of about 100 atoms (starting temperature 1200 K) at 0.7 to 2.1 K/ps, under 0.3 GPa, and another, PET-MAD, annealed them. VASP, in r²SCAN+rVV10 without spin, then relaxed each glass's atoms and volume at 0 K. The melts were cooled under a load, which was chosen to bring six trial glasses near their measured densities. So fast a quench leaves more disorder than a real glass has, and the composition may really crystallise or unmix.", "remarks": ["Some of these results are doubtful; see the notes after them."], "cell": "Number 2 of 5. One cell's values scatter about the glass's.", "atoms_in_the_cell": {"Ge": 45, "Se": 5, "Te": 50}, "structure": {"method": "A learned potential's quench, last relaxed in r²SCAN+rVV10 by our DFT code.", "cubic_cell_side_angstrom": 14.514, "positions_angstrom": {"Ge": [[6.85, 3.5, 6.04], [0.81, 12.35, 4.25], [10.18, 11.04, 12.96], [2.22, 9.62, 14.29], [2.52, 0.9, 13.78], [11.08, 1.93, 2.42], [13.33, 12.69, 8.31], [3.84, 2.6, 9.2], [14.2, 5.38, 2.72], [9.37, 3.58, 7.9], [1.29, 6.36, 12.48], [5.65, 4.14, 11.99], [8.67, 5.64, 14.2], [13.77, 13.81, 0.23], [11.93, 14.07, 11.42], [5.08, 2.08, 1.85], [4.74, 7.91, 11.47], [9.57, 9.75, 0.64], [4.2, 13.24, 8.07], [7.88, 11.07, 10.93], [12.18, 2.91, 0.3], [1.42, 1.41, 3.16], [3.86, 5.77, 5.89], [12.48, 5.39, 7.63], [6.83, 10.85, 3.26], [10.13, 14.34, 7.6], [1.88, 9.98, 10.33], [0.15, 10.41, 8.38], [14.42, 8.69, 3.57], [7.83, 2.55, 2.13], [6.3, 12.1, 14.5], [0.49, 9.35, 5.97], [6.72, 14.14, 4.71], [5.81, 8.13, 1.19], [6.75, 7.29, 6.88], [13.52, 1.8, 8.85], [5.74, 0.07, 11.36], [7.7, 11.41, 7.16], [7.0, 6.32, 3.38], [13.26, 7.92, 0.56], [5.32, 10.33, 10.94], [11.4, 4.2, 11.09], [3.25, 1.1, 5.1], [0.4, 5.39, 8.61], [11.72, 11.3, 2.9]], "Se": [[13.82, 10.35, 1.86], [14.15, 14.17, 10.16], [9.37, 1.15, 0.82], [2.23, 10.33, 4.62], [4.57, 14.47, 3.3]], "Te": [[11.35, 3.58, 6.06], [14.02, 4.44, 11.17], [1.73, 7.04, 2.51], [12.25, 7.8, 6.57], [5.03, 8.0, 5.05], [10.03, 3.4, 13.21], [8.61, 5.93, 5.64], [12.76, 11.95, 13.09], [5.23, 0.36, 14.09], [8.58, 1.79, 4.66], [8.47, 13.08, 12.77], [4.58, 10.44, 1.94], [9.34, 4.85, 2.2], [5.22, 5.53, 8.15], [12.91, 11.3, 5.39], [4.96, 4.1, 4.01], [2.46, 7.25, 10.14], [6.88, 2.36, 10.57], [7.32, 9.28, 13.79], [10.91, 12.32, 9.37], [8.02, 9.07, 8.37], [10.79, 2.0, 9.77], [12.58, 14.03, 2.55], [3.24, 0.13, 10.26], [2.45, 2.89, 1.23], [3.13, 3.73, 11.65], [13.77, 1.45, 13.26], [12.79, 8.82, 9.21], [12.2, 6.97, 3.53], [12.7, 0.27, 6.69], [3.34, 11.35, 12.42], [1.73, 13.26, 0.81], [6.12, 4.35, 14.51], [3.97, 10.37, 8.64], [1.38, 6.65, 6.24], [6.81, 6.35, 11.03], [7.92, 12.89, 2.11], [14.25, 3.23, 4.11], [10.37, 5.86, 9.32], [7.13, 13.03, 9.18], [5.34, 1.12, 6.87], [0.08, 8.76, 12.74], [1.86, 13.7, 6.46], [5.64, 11.39, 5.57], [1.51, 3.1, 7.7], [13.79, 5.01, 0.17], [9.52, 12.52, 5.65], [10.85, 7.72, 13.97], [3.81, 7.36, 13.9], [8.63, 8.91, 3.18]]}}, "density": {"method": "The volume that VASP's r²SCAN+rVV10 gave after the learned potential's quench.", "known_error": "It was about 4% under the measured density in 32 chalcogenide glasses and films.", "g_per_cm3": 5.45}, "thermal_conductivity": {"method": "Calculated by the harmonic theory of Allen and Feldman, in r²SCAN+rVV10 without spin, by our plane-wave PAW DFT code. That relaxed the cell's atoms again at its volume, to 0.003 eV/Å, and found its force constants by perturbation theory, at 300 eV and Γ. They were interpolated to 4×4×4 wavevectors. The long-ranged forces of the Born charges are left out in this cell, where the filled and empty levels at that k-point, which may be a defect's, lie within 0.5 eV, and the levels there are smeared by 0.05 eV. A mode's diffusivity sums its couplings to the others by the heat flux, and we gave that sum's delta function a Gaussian's standard deviation of 0.32 meV, which is four spacings of the lower half of the modes. The modes have Bose–Einstein statistics, and the structure is frozen at every temperature. Anharmonicity, the long free paths of sound waves, any electrons' heat and a film's interfaces are left out.", "known_error": "It usually reads low, and it failed its check on changes. For about 35 chalcogenide glasses and films at room temperature, it gave a median of about 0.75 of the measured value, and 0.6 to 1.15 for eight in ten. Most bulk selenides read about 0.7, as did Ge₂Sb₂Te₅, the best-measured film, while one laboratory's films and two Te-rich glasses mostly read high. It followed the changes among bulk Ge–Ga–Se glasses, but among like tellurides it did worse than assuming none. Other temperatures are unchecked, and many such glasses soften or crystallise below 600 K.", "at_300_k_w_per_m_k": 0.17, "along_x_y_and_z_at_300_k_w_per_m_k": [0.14, 0.19, 0.18], "by_temperature_w_per_m_k": {"100 K": 0.157, "150 K": 0.165, "200 K": 0.168, "250 K": 0.169, "300 K": 0.17, "400 K": 0.171, "500 K": 0.171, "600 K": 0.171}}, "notes_on_the_results": {"remarks": ["2 of the 6 melts showed Bragg peaks at first, and ended amorphous only when cooled again, faster.", "1 of the 6 melts ended with crystallites or stacked layers, and is left out."]}, "run_times": ["r²SCAN+rVV10 relaxation, perturbation theory and Allen–Feldman sums in our DFT code (100 atoms): 1,061 s on 16 vCPUs (AMD EPYC)."]}